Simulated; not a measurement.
{"formula": "Tl5Ag3(P2S6)2", "space_group": "C2/c", "property": "electric field gradients and quadrupole couplings", "method": {"name": "r²SCAN+rVV10", "program": "dft", "known_error": "In our tests on 74 crystals, 83 quadrupole couplings of various elements lay typically 10% from the measured ones, and within 25% four times in five, though small ones can be far off."}, "notes": ["The gradients are for atoms at rest. Vzz is the tensor's principal value of largest size. A coupling is the size of eQVzz/h, for the isotope's tabulated quadrupole moment Q (Stone, IAEA, INDC(NDS)-0833, 2021). A site's number counts its element's sites in the structure's order.", "Spin–orbit coupling is left out, which can move the gradients at and beside Tl. In our tests it moved some heavy elements' by next to nothing, and Bi's in Bi₂Se₃ by over half.", "We haven't compared a gradient at Tl1, Tl2 and Tl3 with measurement, so the known error doesn't cover it.", "The remaining notes are on the crystal's structure and ground state.", "r²SCAN+rVV10 puts Cu's and Ag's filled d levels too high, so such a compound's gap is typically 0.6 to 1.1 eV too narrow, and can close.", "With spin–orbit coupling a gap in r²SCAN+rVV10 is usually too narrow, so it needn't be nearer the real one than the gap without."], "caution": "Some of these results are doubtful; see the notes after them.", "values": {"sites": {"Tl1": {"Vzz_1e21_V_per_m2": -8.79, "asymmetry": 0.59}, "Tl2": {"Vzz_1e21_V_per_m2": 9.74, "asymmetry": 0.26}, "Tl3": {"Vzz_1e21_V_per_m2": 5.07, "asymmetry": 0.93}, "Ag1": {"Vzz_1e21_V_per_m2": -3.44, "asymmetry": 0.04}, "Ag2": {"Vzz_1e21_V_per_m2": 11.9, "asymmetry": 0.46}, "P1": {"Vzz_1e21_V_per_m2": 0.92, "asymmetry": 0.53}, "P2": {"Vzz_1e21_V_per_m2": -0.67, "asymmetry": 0.45}, "S1": {"Vzz_1e21_V_per_m2": 17.6, "asymmetry": 0.42, "Vzz_axis": "towards a neighbouring P", "isotope": "33S", "quadrupole_coupling_size_MHz": 29.5, "highest_NQR_line_MHz": 15.2}, "S2": {"Vzz_1e21_V_per_m2": 16.4, "asymmetry": 0.39, "Vzz_axis": "towards a neighbouring P", "isotope": "33S", "quadrupole_coupling_size_MHz": 27.5, "highest_NQR_line_MHz": 14.1}, "S3": {"Vzz_1e21_V_per_m2": 16.0, "asymmetry": 0.32, "Vzz_axis": "towards a neighbouring P", "isotope": "33S", "quadrupole_coupling_size_MHz": 26.9, "highest_NQR_line_MHz": 13.7}, "S4": {"Vzz_1e21_V_per_m2": 17.0, "asymmetry": 0.42, "Vzz_axis": "towards a neighbouring P", "isotope": "33S", "quadrupole_coupling_size_MHz": 28.6, "highest_NQR_line_MHz": 14.7}, "S5": {"Vzz_1e21_V_per_m2": 17.0, "asymmetry": 0.28, "Vzz_axis": "towards a neighbouring P", "isotope": "33S", "quadrupole_coupling_size_MHz": 28.6, "highest_NQR_line_MHz": 14.5}, "S6": {"Vzz_1e21_V_per_m2": 16.7, "asymmetry": 0.09, "Vzz_axis": "towards a neighbouring P", "isotope": "33S", "quadrupole_coupling_size_MHz": 28.0, "highest_NQR_line_MHz": 14.0}}}, "structure": {"cell": {"a": 25.682, "b": 7.37, "c": 12.884, "beta": 109.79}, "sites": [["Tl", "4e", 0, 0.0029, 0.25], ["Tl", "8f", 0.1579, 0.1053, 0.6157], ["Tl", "8f", 0.1601, 0.3714, 0.2689], ["Ag", "4e", 0, 0.5199, 0.25], ["Ag", "8f", 0.117, 0.344, 0.9624], ["P", "8f", 0.015, 0.352, 0.5074], ["P", "8f", 0.2393, 0.1584, 0.9244], ["S", "8f", 0.0526, 0.1906, 0.0458], ["S", "8f", 0.063, 0.3176, 0.668], ["S", "8f", 0.0628, 0.3282, 0.4096], ["S", "8f", 0.1604, 0.0689, 0.8887], ["S", "8f", 0.2042, 0.4563, 0.5305], ["S", "8f", 0.2464, 0.3183, 0.8013]], "relaxed_in": "r²SCAN+rVV10", "starting_structure": "a calculated one from the Materials Project"}, "ground_state": {"method": "r²SCAN+rVV10", "program": "dft", "energy_above_hull_meV_per_atom": 0, "magnetic_order": "none"}, "notes_on_the_results": {"notes": ["By Löwdin's projections, S1's p orbital along the axis of Vzz holds 1.18 electrons, and the two across it 1.72 each on average; S4's p orbital along the axis of Vzz holds 1.19 electrons, and the two across it 1.70 each on average; S5's p orbital along the axis of Vzz holds 1.18 electrons, and the two across it 1.71 each on average. These counts move charge from anions to cations, so they compare only between sites with like neighbours, and to about 0.03 electron. In our tests such counts followed large changes of a gradient, but not always those of about 10%.", "Where the asymmetry is near 1, Vzz's sign and axis say little.", "The remaining notes are on the crystal's structure and ground state.", "The ground state's band edges weren't searched for again with spin–orbit coupling, so its gap with that may be too wide."]}, "run_times": {"this_property": ["r²SCAN+rVV10 single point with electric field gradients (48 atoms, 36 k-points): 41 s on 16 vCPUs (AMD EPYC).", "r²SCAN+rVV10 single point (48 atoms, 36 k-points): 54 s on 16 vCPUs (AMD EPYC).", "Together these used 25 vCPU-minutes."]}}